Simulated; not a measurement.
{"formula": "Ga3AlN4", "space_group": "P-43m", "property": "point defect", "of": {"defect": "Al vacancy"}, "method": {"name": "HSE06 supercell at one k-point, with the atoms held where r²SCAN left them after a search in PBEsol, and corrected for its size", "program": "VASP 6.6.1, with our DFT code for the band gap and the permittivities, and pydefect 0.10.1 for the correction", "known_error": "This sort of defect wasn't checked systematically, but donors' levels deeper than 0.1 eV were 0.3 eV from measured ones on average, and anion vacancies' 0.5 eV; it binds localised holes less deeply than our study in r²SCAN, by up to 2 eV in the widest gaps."}, "notes": ["VASP then ran HSE06 on six of the defect's structures and on the perfect cell, with the atoms held. Those are the states that were stable in r²SCAN or might become so, and the hybrid hasn't tested any other charge. The valence-band top is the perfect cell's highest level, moved by r²SCAN's step from its k-point to the true top, and the gap of 3.6 eV is HSE06's by our DFT code.", "At a charge of −1 or above, the vacancy's holes can bond the anions around it in many ways. So further starting structures brought those anions together, or moved one towards the empty site. The most promising new structures, if any, were also relaxed in r²SCAN, and count where it finds them clearly lower. A still lower one isn't ruled out.", "The remaining notes are on the crystal's structure and ground state.", "The gap in r²SCAN is typically 20 to 30% too narrow, by our tests."], "caution": "Some of these results are doubtful; see the notes after them.", "structure": {"cell": {"a": 4.466}, "sites": [["Ga", "3c", 0, 0.5, 0.5], ["Al", "1a", 0, 0, 0], ["N", "4e", 0.2447, 0.2447, 0.2447]], "relaxed_in": "r²SCAN", "starting_structure": "a calculated one from the Open Quantum Materials Database"}, "values": {"host_band_gap_eV": 3.63, "stable_charges": null, "transition_levels": [{"charges": "+3/+2", "above_valence_band_eV": null, "below_conduction_band_eV": null}, {"charges": "+2/+1", "above_valence_band_eV": null, "below_conduction_band_eV": null}, {"charges": "+1/-2", "above_valence_band_eV": null, "below_conduction_band_eV": null}, {"charges": "-2/-3", "above_valence_band_eV": 2.73, "below_conduction_band_eV": 0.9}]}, "ground_state": {"method": "r²SCAN", "program": "our DFT code", "energy_above_hull_meV_per_atom": 12, "magnetic_order": "none"}, "notes_on_the_results": {"notes": ["Charges from +3 to −3 were calculated, in a supercell of 72 atoms whose images lie 10.0 Å apart. There, at one mean-value k-point, away from Γ, VASP relaxed 40 defect structures with PBEsol, and then, with r²SCAN, the best at each charge that the defect held. A relaxation stops, often at its first step in the second functional, once it is predicted to gain under 4 meV more in the first or 8 meV in the second, and that gain is counted. One that runs out of steps may have up to 50 meV left. The size correction (after Kumagai and Oba) uses a static permittivity of 9.4.", "As the Fermi level rises through the gap, the defect's charge seems to go from +3 to +2, then +1, then −2, then −3. (+3/+2) isn't settled, and came out 0.89 eV above the valence-band top and 2.74 eV below the conduction-band bottom. (+2/+1) isn't settled, and came out 1.18 eV above the valence-band top and 2.45 eV below the conduction-band bottom. (+1/−2) isn't settled: at a charge of −1, a further hole may well be held like the one before it, but this method can't show by how much. The charge of +1 may not be stable at all, since the state at a charge of −1 may lie lower. (−2/−3) lies 2.73 eV above the valence-band top and 0.90 eV below the conduction-band bottom.", "Counting from the valence-band top, the study from r²SCAN's energies, in the same gap, has (+3/+2) at 0.78 eV; (+2/+1) at 1.18 eV; (+1/−2) unsettled at 1.54 eV; (−2/−3) at 2.94 eV. That study's energy at a charge of −2 isn't plain r²SCAN's, whose self-interaction tends to spread a carrier. The trapped hole's energy is taken from its orbital, as calculated in the same structure without that carrier. Not all of that study's levels are settled.", "At a charge of −3, its 4 nearest N (at first 1.89 Å away) move about 0.2 Å outwards. At a charge of −2, with one unpaired electron and 75% of the atoms' spin on one N, its 4 nearest N (at first 1.89 Å away) move about 0.2 Å outwards. At a charge of +1, one N atom nearby moves 2.1 Å, into the empty site, and then has 3 N at 1.55 Å. At a charge of +2, with one unpaired electron and 48% of the atoms' spin on one N, one N atom nearby moves 2.3 Å, into the empty site, and then has 3 N at 1.46 Å. At a charge of +3, one N atom nearby moves 2.0 Å, into the empty site, and then has 3 N at 1.54 Å.", "At a charge of +2, HSE06 leaves a force of 0.7 eV/Å, net of any in the perfect cell, on an atom, so that state might gain up to some tenths of an eV by relaxing. With self-interaction taken out, the study in r²SCAN traps a hole 2.94 eV from the valence-band top, at a charge of −2. Methods can differ by half an eV or more on such a carrier, even on one structure.", "These further numbers aren't settled. By HSE06's own states, at +3, +2, +1, −2 and −3, (+1/−2) lies 1.65 eV above the valence-band top.", "At a charge of +1, +2 and +3 it has in effect become N on Al's site beside a vacancy of N. No barrier to that change was calculated, so a plain vacancy may persist, with other levels. Only the nearest neighbours are listed, so longer bonds may be left out.", "HSE06 often makes so wide a gap too narrow, by a few tenths of an eV or, in the widest, by over 2 eV, so levels may lie further from one edge or both than is given, and one just inside the true gap may be missed.", "The remaining notes are on the crystal's structure and ground state.", "Another structure of this formula, one from the Materials Project in space group Pm, lies 8 meV per atom below the crystal."]}, "run_times": {"this_property": ["Our DFT code, r²SCAN single point (8 atoms, 5×5×5 k-mesh): 5 s on 4 vCPUs (AMD EPYC).", "Our DFT code, HSE06 single point (8 atoms, 5×5×5 k-mesh): 6 s on 16 vCPUs (AMD EPYC).", "Our DFT code, r²SCAN single point with band energies (8 atoms, 256 k-points, bands at 4 k-points): 6 s on 4 vCPUs (AMD EPYC).", "Our DFT code, r²SCAN DFPT Γ-point phonons, permittivity and Born charges with their ground state (8 atoms, 256 k-points, further k-points of its own for the field's response): 11 s on 16 vCPUs (AMD EPYC).", "pydefect, finite-size charge corrections, 50 runs: 2 to 3 s each on 4 vCPUs, summing to 1.8 min.", "Its runs, timed or not, include those on the perfect crystal, and the semilocal search for the defect's structures."]}}